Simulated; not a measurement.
{"formula": "AgGeTeSe", "space_group": "P4mm", "property": "electric field gradients and quadrupole couplings", "method": {"name": "r²SCAN+rVV10", "program": "dft", "known_error": "In our tests on 74 crystals, 83 quadrupole couplings of various elements lay typically 10% from the measured ones, and within 25% four times in five, though small ones can be far off."}, "notes": ["The gradients are for atoms at rest. Vzz is the tensor's principal value of largest size. A coupling is the size of eQVzz/h, for the isotope's tabulated quadrupole moment Q (Stone, IAEA, INDC(NDS)-0833, 2021).", "Spin–orbit coupling is left out, which can move the gradients at and beside Te. In our tests it moved some heavy elements' by next to nothing, and Bi's in Bi₂Se₃ by over half."], "caution": "Some of these results are doubtful; see the notes after them.", "values": {"sites": {"Ag": {"Vzz_1e21_V_per_m2": 2.7, "asymmetry": 0.0}, "Ge": {"Vzz_1e21_V_per_m2": -6.0, "asymmetry": 0.0, "Vzz_axis": "along c (towards a neighbouring Se)", "isotope": "73Ge", "quadrupole_coupling_size_MHz": 28.4, "highest_NQR_line_MHz": 4.74}, "Te": {"Vzz_1e21_V_per_m2": -35.8, "asymmetry": 0.0}, "Se": {"Vzz_1e21_V_per_m2": 17.5, "asymmetry": 0.0}}}, "structure": {"cell": {"a": 3.892, "c": 6.392}, "sites": [["Ag", "1a", 0, 0, 0], ["Ge", "1b", 0.5, 0.5, 0.4387], ["Te", "1a", 0, 0, 0.5523], ["Se", "1b", 0.5, 0.5, 0.0652]], "relaxed_in": "r²SCAN+rVV10", "starting_structure": "a calculated one from the Alexandria database"}, "ground_state": {"method": "r²SCAN+rVV10", "program": "dft", "energy_above_hull_meV_per_atom": 60, "magnetic_order": "none"}, "notes_on_the_results": {"notes": ["By Löwdin's projections, Ge's p orbital along the axis of Vzz holds 0.78 electrons, and the two across it 0.79 each on average. These counts move charge from anions to cations, so they compare only between sites with like neighbours, and to about 0.03 electron. In our tests an imbalance of under 0.2 electron followed the gradient poorly.", "At Ag, Te and Se, a coarser mesh of k-points may change the gradient by up to a quarter, or by 0.04 × 10²¹ V/m² where it is small.", "The remaining notes are on the crystal's structure and ground state.", "The crystal's relaxation moved far from the starting structure.", "The crystal's relaxation began in space group Cm with 4 atoms in the primitive cell, and ended within 0.03 Å of the higher symmetry of space group P4mm."]}, "run_times": {"this_property": ["r²SCAN+rVV10 single point with electric field gradients, 2 runs (4 atoms): 39 s (4,050 k-points) and 61 s (10,400 k-points) on 16 vCPUs.", "r²SCAN+rVV10 single point (4 atoms, 2,268 k-points): 30 s on 16 vCPUs (Intel Xeon).", "Together these used 35 vCPU-minutes."]}}